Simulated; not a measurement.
{"formula": "La3AgSnS7", "space_group": "P6_3", "property": "phonon spectrum", "method": {"name": "harmonic phonons by finite displacements in r²SCAN", "program": "The DFT code for the forces and phonopy 4.13 for the interpolation, with our own scripts for the force constants and sums", "known_error": "In our tests of r²SCAN on insulators without moments, the highest optical frequency at Γ, without any longitudinal shift, was typically 1.3% from the measured one (91 crystals) and the entropy at 298 K 1.2% (62), with nine in ten within about 6 and 4%, but one soft polar mode was 30% too low."}, "notes": ["The force constants are from frozen waves at 4 distinct wavevectors, on a superlattice that is at least 12 Å across.", "The LO–TO splitting is from Born charges and ε∞ found by perturbation theory with r²SCAN.", "The optical frequencies at Γ are without the shift of the longitudinal modes.", "The sums over the modes are given whether or not the crystal survives to each temperature, and leave out anharmonicity and thermal expansion.", "An instability between the calculated wavevectors could be missed, as could a weak one to a uniform strain.", "The Debye temperature is that of a Debye spectrum with the same mean frequency, and can lie far from the usual one, which rests on the sound waves.", "The dispersion's lines are in the reciprocal axes of the conventional cell, and run from Γ up to the wave that doubles the primitive cell. A point with * is interpolated, which is least sure for the lowest branches, and can make a real mode imaginary. At ζ = 0 the longitudinal modes have their shift for that direction.", "The values leave out spin–orbit coupling.", "The remaining notes are on the crystal's structure and ground state.", "r²SCAN puts Cu's and Ag's filled d levels too high, so such a compound's gap is typically 0.6 to 1.1 eV too narrow, and can close."], "structure": {"cell": {"a": 10.486, "c": 6.049}, "sites": [["Ag", "2a", 0, 0, 0], ["La", "6c", 0.1311, 0.359, 0.0654], ["Sn", "2b", "1/3", "2/3", 0.6435], ["S", "2b", "1/3", "2/3", 0.2541], ["S", "6c", 0.0953, 0.5788, 0.8108], ["S", "6c", 0.1003, 0.2664, 0.5392]], "relaxed_in": "r²SCAN", "starting_structure": "a calculated one from the Materials Project"}, "values": {"has_imaginary_modes": false, "highest_frequency_cm-1": 400, "optical_frequencies_at_gamma_cm-1": [33, 51, 70, 70, 71, 71, 78, 78, 80, 84, 84, 85, 89, 89, 90, 93, 93, 94, 94, 110, 113, 113, 118, 118, 129, 134, 141, 153, 153, 159, 170, 170, 173, 179, 179, 180, 183, 183, 184, 184, 190, 190, 192, 201, 201, 203, 212, 216, 216, 222, 238, 238, 242, 264, 264, 266, 278, 284, 284, 284, 284, 339, 339, 340, 341, 350, 350, 390, 390], "highest_longitudinal_frequency_at_gamma_cm-1": 400, "frequencies_at_zone_boundary_cm-1": {"M": [29, 40, 42, 46, 51, 66, 67, 68, 71, 73, 76, 78, 82, 83, 84, 88, 89, 90, 92, 96, 98, 98, 105, 114, 114, 119, 121, 127, 133, 134, 149, 151, 155, 172, 172, 175, 176, 178, 179, 182, 183, 186, 186, 189, 193, 195, 201, 203, 204, 214, 225, 225, 236, 237, 250, 252, 263, 272, 272, 278, 280, 283, 284, 286, 339, 340, 341, 348, 351, 354, 390, 390], "L": [56, 56, 59, 59, 62, 62, 66, 66, 69, 69, 75, 75, 79, 79, 86, 86, 94, 94, 98, 98, 101, 101, 116, 116, 118, 118, 122, 122, 142, 142, 156, 156, 160, 160, 166, 166, 179, 179, 184, 184, 187, 187, 193, 193, 197, 197, 206, 206, 212, 212, 222, 222, 245, 245, 254, 254, 261, 261, 274, 274, 279, 279, 282, 282, 342, 342, 344, 344, 345, 345, 391, 391], "A": [58, 58, 60, 60, 61, 61, 65, 65, 68, 68, 76, 76, 80, 80, 84, 84, 88, 88, 100, 100, 100, 100, 105, 105, 122, 122, 126, 126, 145, 145, 155, 155, 158, 158, 171, 171, 174, 174, 183, 183, 188, 188, 195, 195, 197, 197, 214, 214, 214, 214, 214, 214, 248, 248, 253, 253, 260, 260, 272, 272, 280, 280, 282, 282, 343, 343, 343, 343, 344, 344, 392, 392]}, "dispersion_cm-1": {"(ζ, 0, 0)": {"ζ = 0": [0, 0, 0, 33, 51, 70, 70, 71, 71, 78, 78, 80, 83, 84, 85, 89, 89, 90, 93, 94, 94, 95, 110, 113, 113, 118, 120, 129, 134, 141, 153, 153, 159, 170, 170, 173, 179, 180, 180, 183, 183, 184, 190, 190, 192, 193, 201, 203, 212, 216, 216, 222, 238, 238, 242, 257, 264, 266, 273, 278, 284, 284, 284, 286, 339, 340, 341, 350, 350, 353, 390, 390], "ζ = 1/4*": [23, 23, 33, 41, 51, 65, 68, 68, 70, 74, 78, 80, 83, 85, 86, 88, 89, 89, 91, 92, 99, 100, 108, 110, 114, 120, 121, 126, 133, 138, 151, 152, 157, 171, 171, 174, 177, 178, 180, 182, 183, 185, 188, 189, 193, 194, 201, 203, 207, 215, 221, 223, 237, 237, 246, 255, 264, 268, 272, 278, 282, 283, 284, 286, 339, 340, 341, 349, 350, 353, 390, 390], "ζ = 1/2": [29, 40, 42, 46, 51, 66, 67, 68, 71, 73, 76, 78, 82, 83, 84, 88, 89, 90, 92, 96, 98, 98, 105, 114, 114, 119, 121, 127, 133, 134, 149, 151, 155, 172, 172, 175, 176, 178, 179, 182, 183, 186, 186, 189, 193, 195, 201, 203, 204, 214, 225, 225, 236, 237, 250, 252, 263, 272, 272, 278, 280, 283, 284, 286, 339, 340, 341, 348, 351, 354, 390, 390]}, "(ζ, ζ, 0)": {"ζ = 0": [0, 0, 0, 33, 51, 70, 70, 71, 71, 78, 78, 80, 83, 84, 85, 89, 89, 90, 93, 94, 94, 95, 110, 113, 113, 118, 120, 129, 134, 141, 153, 153, 159, 170, 170, 173, 179, 180, 180, 183, 183, 184, 190, 190, 192, 193, 201, 203, 212, 216, 216, 222, 238, 238, 242, 257, 264, 266, 273, 278, 284, 284, 284, 286, 339, 340, 341, 350, 350, 353, 390, 390], "ζ = 1/3*": [30, 43, 52, 52, 53, 53, 57, 72, 72, 73, 77, 77, 83, 84, 84, 89, 89, 89, 92, 94, 98, 98, 110, 110, 113, 123, 123, 125, 132, 132, 147, 153, 153, 172, 173, 173, 177, 177, 178, 182, 184, 184, 188, 188, 194, 196, 202, 203, 203, 211, 226, 226, 237, 242, 242, 259, 259, 272, 275, 279, 279, 279, 286, 286, 339, 340, 340, 351, 351, 352, 390, 390], "ζ = 1/2": [29, 40, 42, 46, 51, 66, 67, 68, 71, 73, 76, 78, 82, 83, 84, 88, 89, 90, 92, 96, 98, 98, 105, 114, 114, 119, 121, 127, 133, 134, 149, 151, 155, 172, 172, 175, 176, 178, 179, 182, 183, 186, 186, 189, 193, 195, 201, 203, 204, 214, 225, 225, 236, 237, 250, 252, 263, 272, 272, 278, 280, 283, 284, 286, 339, 340, 341, 348, 351, 354, 390, 390]}, "(0, 0, ζ)": {"ζ = 0": [0, 0, 0, 35, 51, 70, 70, 71, 71, 78, 78, 80, 83, 83, 85, 89, 89, 90, 93, 93, 94, 94, 111, 113, 113, 118, 118, 129, 134, 151, 153, 153, 170, 170, 173, 173, 179, 179, 183, 183, 183, 184, 184, 190, 190, 201, 201, 203, 210, 212, 216, 216, 238, 238, 242, 255, 264, 264, 266, 282, 284, 284, 284, 284, 339, 339, 340, 341, 350, 350, 390, 400], "ζ = 1/4*": [34, 35, 45, 58, 61, 65, 67, 67, 68, 72, 74, 78, 79, 81, 83, 83, 86, 86, 95, 97, 100, 102, 110, 118, 119, 120, 123, 125, 136, 146, 148, 162, 164, 167, 171, 173, 174, 176, 178, 183, 185, 188, 189, 192, 193, 203, 204, 209, 213, 213, 214, 222, 238, 244, 250, 253, 261, 264, 268, 278, 282, 282, 282, 284, 340, 341, 341, 342, 347, 348, 391, 397], "ζ = 1/2": [58, 58, 60, 60, 61, 61, 65, 65, 68, 68, 76, 76, 80, 80, 84, 84, 88, 88, 100, 100, 100, 100, 105, 105, 122, 122, 126, 126, 145, 145, 155, 155, 158, 158, 171, 171, 174, 174, 183, 183, 188, 188, 195, 195, 197, 197, 214, 214, 214, 214, 214, 214, 248, 248, 253, 253, 260, 260, 272, 272, 280, 280, 282, 282, 343, 343, 343, 343, 344, 344, 392, 392]}}, "density_of_states": {"bin_width_cm-1": 20, "percent_of_modes": [0, 1, 5, 11, 12, 7, 5, 5, 9, 10, 7, 3, 5, 6, 5, 0, 1, 8, 0, 3]}, "mean_frequency_cm-1": 177, "mean_frequency_by_element_cm-1": {"Ag": 100, "La": 102, "Sn": 149, "S": 225}, "debye_temperature_of_the_mean_frequency_K": 340, "widest_gap_cm-1": 53, "branch_groups": [{"branches": 52, "range_cm-1": [0, 226], "kinetic_energy_percent": {"S": 47, "La": 34, "Ag": 10}}, {"branches": 12, "range_cm-1": [235, 286], "kinetic_energy_percent": {"S": 92}}, {"branches": 6, "range_cm-1": [339, 354], "kinetic_energy_percent": {"S": 86, "Sn": 13}}, {"branches": 2, "range_cm-1": [390, 400], "kinetic_energy_percent": {"S": 81, "Sn": 19}}], "zero_point_energy_meV_per_atom": 33.0, "vibrational_free_energy_meV_per_atom": {"50 K": 32, "100 K": 28, "200 K": 9, "298 K": -21, "600 K": -156, "1000 K": -393}, "vibrational_entropy_J_per_K_mol_atoms": {"50 K": 4.1, "100 K": 11.9, "200 K": 24.8, "298 K": 33.7, "600 K": 50.5, "1000 K": 63.1}, "isochoric_heat_capacity_J_per_K_mol_atoms": {"50 K": 7.5, "100 K": 15.2, "200 K": 21.3, "298 K": 23.2, "600 K": 24.5, "1000 K": 24.8}, "isochoric_specific_heat_at_298_K_J_per_g_K": 0.32, "mean_on_site_force_constant_N_per_m": {"Ag": 92, "La": 102, "Sn": 242, "S": 107}, "rms_displacement_along_one_axis_at_298_K_Å": {"Ag": 0.122, "La": 0.092, "Sn": 0.094, "S": 0.097}, "rms_displacement_along_one_axis_at_0_K_Å": {"Ag": 0.046, "La": 0.037, "Sn": 0.038, "S": 0.053}, "rms_displacement_by_axis_at_298_K_Å": {"Ag": {"c": 0.156, "perpendicular to c": 0.1}, "La": {"c": 0.097, "perpendicular to c": 0.09}, "Sn": {"c": 0.079, "perpendicular to c": 0.1}, "S": {"c": 0.1, "perpendicular to c": 0.096}}}, "ground_state": {"method": "r²SCAN", "program": "dft", "energy_above_hull_meV_per_atom": 0, "magnetic_order": "none"}, "notes_on_the_results": {"notes": ["The zone's boundary is listed only where a wave doubles the cell. The softest mode there has 92% of its kinetic energy on Ag, and moves the atoms mostly along c. Ag moves furthest."]}, "run_times": {"this_property": ["r²SCAN single point (24 atoms, 72 k-points): 67 s on 4 vCPUs (AMD EPYC).", "r²SCAN single point, 108 runs: from 34 s (24 atoms, 72 k-points) to 3.4 min (48 atoms, 36 k-points) on 16 vCPUs, summing to 2.2 h.", "r²SCAN DFPT permittivity and Born charges with their ground state (24 atoms, 45 k-points, further k-points of its own for the field's response): 80 s on 16 vCPUs (AMD EPYC).", "phonopy, phonon spectrum and thermal properties from given force constants (24 atoms): 7 s on 4 vCPUs (Intel Xeon).", "phonopy, phonon density of states from given force constants (24 atoms): 2 s on 4 vCPUs (Intel Xeon).", "phonopy, phonon dispersion from given force constants (24 atoms): 2 s on 4 vCPUs (Intel Xeon).", "Together these used 35 vCPU-hours."]}}